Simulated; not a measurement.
{"material": "amorphous Si₀.₆Al₀.₄O₁.₁N₀.₄₇ on GaN", "family": "amorphous insulators on GaN and silicon carbide", "design": {"channel": "GaN", "host": "Si", "guest": "Al", "share": 0.4, "nitrogen": 0.3}, "what": "one periodic stack of amorphous Si₀.₆Al₀.₄O₁.₁N₀.₄₇ and GaN(0001), with two interfaces", "formula": "Al20Ga120H18N146O60Si30", "method": "Quenched from the melt with the learned potential PET-MAD, and partly relaxed in r²SCAN with the channel's inner planes held. The barriers use this stack's line-up, HSE06 edges for the channel, and dielectric-dependent PBE0 edges for the vibrating glass. The channel is two mirrored halves, whose backs are capped with hydrogen and face each other across a gap.", "check_against_measurements": {"summary": "Barriers for holes were compared with 18 photoemission values from three groups, mostly of simple oxides on GaN. A change of insulator within one group's values was 0.63 eV off, against 1.03 eV for predicting no change, but among the metal oxides alone it was hardly better than predicting no change. Barriers for electrons failed the same check (1.6 eV off, no better than no change), and oxynitrides, the interface's own dipole and the other properties are unchecked.", "properties": {"barrier for holes": {"bar": "missed, with an error in a change of 0.63 eV, where 0.5 was allowed and predicting no change gives 1.03", "least_change_taken_as_resolved": "0.65 eV"}}, "failed": {"barrier for electrons": "an error in a change of 1.63 eV, against a bar of 0.50 and 1.60 for predicting no change"}}, "known_limit": "Against 12 measured cases on GaN and SiC, ten of this method's conduction edges were within about 0.8 eV, as often high as low. MgO's was about 3 eV too low, and that of an oxide of Al and Ti 1.5 eV too high. So a change in the barrier for electrons between insulators was no better than predicting none.", "caveats": ["By our own rule, a cell is partly crystallised if its cations' strongest Bragg peak is over half a perfect crystal's. Glassy ones have 0.15 to 0.4 of it, and some lie between.", "The hybrid's gaps of these glasses can miss those of real films by about 2 eV either way. Silica's is 9.9 eV against a measured 8.9 (Afanas'ev and Stesmans, 2000), and MgO's barriers on GaN are 2.3 eV for holes and 0.1 for electrons, against a measured 1.2 and 2.8 (Supardan and colleagues, 2019)."], "against_photoemission": "This very pair wasn't compared. In the check's SiO₂ on GaN, the barrier for holes is within 0.1 eV of the median of 2 series of measurements (whose values span 1.2 eV). Nitrogen moves the valence edge, and this design may miss by another amount.", "quench_ps": 13.8, "partly_crystallised": false, "strongest_bragg_peak_of_the_cations": 0.179, "barriers_ev": {"electrons": 2.476, "holes": 0.652}, "r2scan_gap_at_one_k_point_ev": 1.601, "largest_force_left_ev_angstrom": 0.052, "structure_from_learned_potential": {"lattice_angstrom": [[9.567, 5.524, 0.0], [-9.567, 5.524, 0.0], [0.0, 0.0, 45.282]], "sites_fractional": [["Ga", 0.9945, 0.4981, 0.6188], ["Ga", 0.1627, 0.8288, 0.6201], ["Ga", 0.9973, 0.0024, 0.6174], ["Ga", 0.1689, 0.3344, 0.6199], ["Ga", 0.3175, 0.6527, 0.6239], ["Ga", 0.3346, 0.1713, 0.6189], ["Ga", 0.5015, 0.5096, 0.621], ["Ga", 0.6605, 0.8334, 0.6218], ["Ga", 0.5022, 0.0063, 0.6219], ["Ga", 0.6655, 0.3377, 0.6167], ["Ga", 0.8316, 0.6762, 0.6169], ["Ga", 0.8321, 0.17, 0.6206], ["N", 0.1613, 0.6642, 0.6047], ["N", 0.3317, 0.001, 0.6073], ["N", 0.1663, 0.1658, 0.605], ["N", 0.3314, 0.4987, 0.6053], ["N", 0.4909, 0.8307, 0.609], ["N", 0.4988, 0.3394, 0.6053], ["N", 0.6623, 0.6723, 0.6043], ["N", 0.8275, 0.0004, 0.6059], ["N", 0.6691, 0.172, 0.6045], ["N", 0.8305, 0.505, 0.6046], ["N", 0.0031, 0.8395, 0.6046], ["N", 0.0012, 0.3336, 0.606], ["Ga", 0.1669, 0.6663, 0.5624], ["Ga", 0.3333, 0.9997, 0.5631], ["Ga", 0.1669, 0.1668, 0.5619], ["Ga", 0.3331, 0.5005, 0.5627], ["Ga", 0.498, 0.8321, 0.5642], ["Ga", 0.4997, 0.3349, 0.5621], ["Ga", 0.6651, 0.6673, 0.5619], ["Ga", 0.8314, 0.9995, 0.5625], ["Ga", 0.6671, 0.1668, 0.562], ["Ga", 0.8335, 0.5007, 0.5616], ["Ga", 0.0014, 0.8343, 0.5617], ["Ga", 0.0004, 0.3333, 0.5626], ["N", 0.0, 0.5, 0.5481], ["N", 0.1667, 0.8333, 0.5481], ["N", 0.0, 0.0, 0.5481], ["N", 0.1667, 0.3333, 0.5481], ["N", 0.3333, 0.6667, 0.5481], ["N", 0.3333, 0.1667, 0.5481], ["N", 0.5, 0.5, 0.5481], ["N", 0.6667, 0.8333, 0.5481], ["N", 0.5, 0.0, 0.5481], ["N", 0.6667, 0.3333, 0.5481], ["N", 0.8333, 0.6667, 0.5481], ["N", 0.8333, 0.1667, 0.5481], ["Ga", 0.0, 0.5, 0.5049], ["Ga", 0.1667, 0.8333, 0.5049], ["Ga", 0.0, 0.0, 0.5049], ["Ga", 0.1667, 0.3333, 0.5049], ["Ga", 0.3333, 0.6667, 0.5049], ["Ga", 0.3333, 0.1667, 0.5049], ["Ga", 0.5, 0.5, 0.5049], ["Ga", 0.6667, 0.8333, 0.5049], ["Ga", 0.5, 0.0, 0.5049], ["Ga", 0.6667, 0.3333, 0.5049], ["Ga", 0.8333, 0.6667, 0.5049], ["Ga", 0.8333, 0.1667, 0.5049], ["N", 0.1667, 0.6667, 0.4908], ["N", 0.3333, 1.0, 0.4908], ["N", 0.1667, 0.1667, 0.4908], ["N", 0.3333, 0.5, 0.4908], ["N", 0.5, 0.8333, 0.4908], ["N", 0.5, 0.3333, 0.4908], ["N", 0.6667, 0.6667, 0.4908], ["N", 0.8333, 1.0, 0.4908], ["N", 0.6667, 0.1667, 0.4908], ["N", 0.8333, 0.5, 0.4908], ["N", 0.0, 0.8333, 0.4908], ["N", 1.0, 0.3333, 0.4908], ["Ga", 0.1667, 0.6667, 0.4476], ["Ga", 0.3333, 1.0, 0.4476], ["Ga", 0.1667, 0.1667, 0.4476], ["Ga", 0.3333, 0.5, 0.4476], ["Ga", 0.5, 0.8333, 0.4476], ["Ga", 0.5, 0.3333, 0.4476], ["Ga", 0.6667, 0.6667, 0.4476], ["Ga", 0.8333, 1.0, 0.4476], ["Ga", 0.6667, 0.1667, 0.4476], ["Ga", 0.8333, 0.5, 0.4476], ["Ga", 0.0, 0.8333, 0.4476], ["Ga", 1.0, 0.3333, 0.4476], ["N", 0.0, 0.5, 0.4334], ["N", 0.1667, 0.8333, 0.4334], ["N", 0.0, 0.0, 0.4334], ["N", 0.1667, 0.3333, 0.4334], ["N", 0.3333, 0.6667, 0.4334], ["N", 0.3333, 0.1667, 0.4334], ["N", 0.5, 0.5, 0.4334], ["N", 0.6667, 0.8333, 0.4334], ["N", 0.5, 0.0, 0.4334], ["N", 0.6667, 0.3333, 0.4334], ["N", 0.8333, 0.6667, 0.4334], ["N", 0.8333, 0.1667, 0.4334], ["Ga", 0.0, 0.5, 0.3902], ["Ga", 0.1667, 0.8333, 0.3902], ["Ga", 0.0, 0.0, 0.3902], ["Ga", 0.1667, 0.3333, 0.3902], ["Ga", 0.3333, 0.6667, 0.3902], ["Ga", 0.3333, 0.1667, 0.3902], ["Ga", 0.5, 0.5, 0.3902], ["Ga", 0.6667, 0.8333, 0.3902], ["Ga", 0.5, 0.0, 0.3902], ["Ga", 0.6667, 0.3333, 0.3902], ["Ga", 0.8333, 0.6667, 0.3902], ["Ga", 0.8333, 0.1667, 0.3902], ["N", 0.1667, 0.6667, 0.3761], ["N", 0.3333, 1.0, 0.3761], ["N", 0.1667, 0.1667, 0.3761], ["N", 0.3333, 0.5, 0.3761], ["N", 0.5, 0.8333, 0.3761], ["N", 0.5, 0.3333, 0.3761], ["N", 0.6667, 0.6667, 0.3761], ["N", 0.8333, 1.0, 0.3761], ["N", 0.6667, 0.1667, 0.3761], ["N", 0.8333, 0.5, 0.3761], ["N", 0.0, 0.8333, 0.3761], ["N", 1.0, 0.3333, 0.3761], ["H", 0.3333, 1.0, 0.3535], ["H", 0.1667, 0.1667, 0.3535], ["H", 0.3333, 0.5, 0.3535], ["H", 0.5, 0.8333, 0.3535], ["H", 0.6667, 0.6667, 0.3535], ["H", 0.6667, 0.1667, 0.3535], ["H", 0.8333, 0.5, 0.3535], ["H", 0.0, 0.8333, 0.3535], ["H", 1.0, 0.3333, 0.3535], ["Ga", 0.0042, 0.4951, 0.9971], ["Ga", 0.1652, 0.8406, 0.9964], ["Ga", 0.0097, 0.0112, 0.0014], ["Ga", 0.1776, 0.34, 0.0016], ["Ga", 0.3514, 0.6661, 0.9964], ["Ga", 0.3461, 0.1741, 0.0021], ["Ga", 0.5132, 0.5043, 0.0004], ["Ga", 0.6821, 0.8358, 0.9995], ["Ga", 0.5097, 0.0038, 0.0013], ["Ga", 0.6741, 0.3345, 0.0034], ["Ga", 0.8505, 0.6721, 0.0005], ["Ga", 0.8414, 0.1697, 0.0033], ["N", 0.1772, 0.6712, 0.008], ["N", 0.3379, 0.9988, 0.0131], ["N", 0.1781, 0.1729, 0.0149], ["N", 0.3481, 0.507, 0.015], ["N", 0.5115, 0.8357, 0.0126], ["N", 0.5114, 0.3387, 0.0165], ["N", 0.6824, 0.6716, 0.0144], ["N", 0.8406, 0.0018, 0.0152], ["N", 0.6714, 0.1685, 0.016], ["N", 0.8428, 0.5016, 0.0139], ["N", 0.0096, 0.8442, 0.0149], ["N", 0.0074, 0.3378, 0.0154], ["Ga", 0.1686, 0.6674, 0.0553], ["Ga", 0.3333, 0.9992, 0.0569], ["Ga", 0.168, 0.1677, 0.0578], ["Ga", 0.3356, 0.5015, 0.0574], ["Ga", 0.5014, 0.8328, 0.0566], ["Ga", 0.5012, 0.3346, 0.0585], ["Ga", 0.6686, 0.6672, 0.0573], ["Ga", 0.8338, 0.9993, 0.0579], ["Ga", 0.6668, 0.1667, 0.0585], ["Ga", 0.835, 0.5006, 0.0574], ["Ga", 0.0016, 0.835, 0.0576], ["Ga", 0.0011, 0.3347, 0.0578], ["N", 0.0, 0.5, 0.0715], ["N", 0.1667, 0.8333, 0.0715], ["N", 0.0, 0.0, 0.0715], ["N", 0.1667, 0.3333, 0.0715], ["N", 0.3333, 0.6667, 0.0715], ["N", 0.3333, 0.1667, 0.0715], ["N", 0.5, 0.5, 0.0715], ["N", 0.6667, 0.8333, 0.0715], ["N", 0.5, 0.0, 0.0715], ["N", 0.6667, 0.3333, 0.0715], ["N", 0.8333, 0.6667, 0.0715], ["N", 0.8333, 0.1667, 0.0715], ["Ga", 0.0, 0.5, 0.1147], ["Ga", 0.1667, 0.8333, 0.1147], ["Ga", 0.0, 0.0, 0.1147], ["Ga", 0.1667, 0.3333, 0.1147], ["Ga", 0.3333, 0.6667, 0.1147], ["Ga", 0.3333, 0.1667, 0.1147], ["Ga", 0.5, 0.5, 0.1147], ["Ga", 0.6667, 0.8333, 0.1147], ["Ga", 0.5, 0.0, 0.1147], ["Ga", 0.6667, 0.3333, 0.1147], ["Ga", 0.8333, 0.6667, 0.1147], ["Ga", 0.8333, 0.1667, 0.1147], ["N", 0.1667, 0.6667, 0.1288], ["N", 0.3333, 1.0, 0.1288], ["N", 0.1667, 0.1667, 0.1288], ["N", 0.3333, 0.5, 0.1288], ["N", 0.5, 0.8333, 0.1288], ["N", 0.5, 0.3333, 0.1288], ["N", 0.6667, 0.6667, 0.1288], ["N", 0.8333, 1.0, 0.1288], ["N", 0.6667, 0.1667, 0.1288], ["N", 0.8333, 0.5, 0.1288], ["N", 0.0, 0.8333, 0.1288], ["N", 1.0, 0.3333, 0.1288], ["Ga", 0.1667, 0.6667, 0.1721], ["Ga", 0.3333, 1.0, 0.1721], ["Ga", 0.1667, 0.1667, 0.1721], ["Ga", 0.3333, 0.5, 0.1721], ["Ga", 0.5, 0.8333, 0.1721], ["Ga", 0.5, 0.3333, 0.1721], ["Ga", 0.6667, 0.6667, 0.1721], ["Ga", 0.8333, 1.0, 0.1721], ["Ga", 0.6667, 0.1667, 0.1721], ["Ga", 0.8333, 0.5, 0.1721], ["Ga", 0.0, 0.8333, 0.1721], ["Ga", 1.0, 0.3333, 0.1721], ["N", 0.0, 0.5, 0.1862], ["N", 0.1667, 0.8333, 0.1862], ["N", 0.0, 0.0, 0.1862], ["N", 0.1667, 0.3333, 0.1862], ["N", 0.3333, 0.6667, 0.1862], ["N", 0.3333, 0.1667, 0.1862], ["N", 0.5, 0.5, 0.1862], ["N", 0.6667, 0.8333, 0.1862], ["N", 0.5, 0.0, 0.1862], ["N", 0.6667, 0.3333, 0.1862], ["N", 0.8333, 0.6667, 0.1862], ["N", 0.8333, 0.1667, 0.1862], ["Ga", 0.0, 0.5, 0.2294], ["Ga", 0.1667, 0.8333, 0.2294], ["Ga", 0.0, 0.0, 0.2294], ["Ga", 0.1667, 0.3333, 0.2294], ["Ga", 0.3333, 0.6667, 0.2294], ["Ga", 0.3333, 0.1667, 0.2294], ["Ga", 0.5, 0.5, 0.2294], ["Ga", 0.6667, 0.8333, 0.2294], ["Ga", 0.5, 0.0, 0.2294], ["Ga", 0.6667, 0.3333, 0.2294], ["Ga", 0.8333, 0.6667, 0.2294], ["Ga", 0.8333, 0.1667, 0.2294], ["N", 0.1667, 0.6667, 0.2436], ["N", 0.3333, 1.0, 0.2436], ["N", 0.1667, 0.1667, 0.2436], ["N", 0.3333, 0.5, 0.2436], ["N", 0.5, 0.8333, 0.2436], ["N", 0.5, 0.3333, 0.2436], ["N", 0.6667, 0.6667, 0.2436], ["N", 0.8333, 1.0, 0.2436], ["N", 0.6667, 0.1667, 0.2436], ["N", 0.8333, 0.5, 0.2436], ["N", 0.0, 0.8333, 0.2436], ["N", 1.0, 0.3333, 0.2436], ["H", 0.3333, 1.0, 0.2661], ["H", 0.1667, 0.1667, 0.2661], ["H", 0.3333, 0.5, 0.2661], ["H", 0.5, 0.8333, 0.2661], ["H", 0.6667, 0.6667, 0.2661], ["H", 0.6667, 0.1667, 0.2661], ["H", 0.8333, 0.5, 0.2661], ["H", 0.0, 0.8333, 0.2661], ["H", 1.0, 0.3333, 0.2661], ["Al", 0.6357, 0.8499, 0.8825], ["Si", 0.8432, 0.8394, 0.6727], ["O", 0.4086, 0.0716, 0.9075], ["O", 0.0615, 0.7246, 0.7674], ["O", 0.8013, 0.3171, 0.7086], ["Si", 0.1293, 0.0302, 0.9368], ["Si", 0.6107, 0.3545, 0.7833], ["Al", 0.0935, 0.4002, 0.9374], ["O", 0.1678, 0.0146, 0.7637], ["Al", 0.4504, 0.7906, 0.7343], ["Al", 0.8825, 0.6583, 0.7858], ["N", 0.0927, 0.6524, 0.8299], ["Si", 0.6201, 0.515, 0.8366], ["Al", 0.2266, 0.5086, 0.7021], ["N", 0.7963, 0.7115, 0.759], ["O", 0.4289, 0.5439, 0.7741], ["N", 0.8344, 0.522, 0.9175], ["O", 0.1232, 0.619, 0.7079], ["O", 0.0413, 0.113, 0.7177], ["Si", 0.2355, 0.6474, 0.8345], ["N", 0.3848, 0.7357, 0.8162], ["O", 0.386, 0.2141, 0.6617], ["Si", 0.0689, 0.8363, 0.8931], ["Si", 0.9084, 0.3355, 0.6811], ["Al", 0.8242, 0.8662, 0.8286], ["O", 0.6552, 0.6614, 0.7088], ["O", 0.2107, 0.2624, 0.7715], ["N", 0.6742, 0.8362, 0.6673], ["Al", 0.6857, 0.0632, 0.9414], ["N", 0.8407, 0.568, 0.7119], ["Si", 0.5235, 0.3514, 0.9485], ["Si", 0.1601, 0.257, 0.8909], ["N", 0.4891, 0.5532, 0.8393], ["Si", 0.0375, 0.756, 0.8417], ["Si", 0.7284, 0.8171, 0.767], ["N", 0.2346, 0.5841, 0.6612], ["O", 0.9677, 0.7029, 0.9662], ["O", 0.2163, 0.9574, 0.9545], ["O", 0.4987, 0.1877, 0.7084], ["Al", 0.5794, 0.6535, 0.9384], ["O", 0.1854, 0.3724, 0.9635], ["Si", 0.1219, 0.6369, 0.6721], ["N", 0.2239, 0.1655, 0.912], ["O", 0.3977, 0.2138, 0.9632], ["N", 0.8259, 0.693, 0.6578], ["N", 0.414, 0.0115, 0.824], ["Al", 0.3718, 0.9678, 0.9373], ["Al", 0.0965, 0.9872, 0.7263], ["O", 0.7625, 0.23, 0.9159], ["O", 0.1034, 0.2218, 0.8568], ["Si", 0.8002, 0.4277, 0.7326], ["O", 0.6684, 0.3311, 0.9586], ["Al", 0.3483, 0.353, 0.6769], ["O", 0.6008, 0.9827, 0.8025], ["Si", 0.9619, 0.1852, 0.8374], ["O", 0.5258, 0.0191, 0.9595], ["Al", 0.4853, 0.6462, 0.8047], ["O", 0.9182, 0.8448, 0.7075], ["O", 0.8223, 0.16, 0.9643], ["Si", 0.3593, 0.6799, 0.9238], ["O", 0.3148, 0.398, 0.888], ["O", 0.2054, 0.5549, 0.9195], ["O", 0.3775, 0.1897, 0.8624], ["O", 0.1875, 0.4922, 0.7432], ["O", 0.2467, 0.9555, 0.7193], ["Si", 0.7747, 0.5975, 0.8926], ["O", 0.4247, 0.6718, 0.9568], ["O", 0.1015, 0.7371, 0.9153], ["O", 0.9675, 0.9955, 0.6607], ["O", 0.7083, 0.8167, 0.9585], ["Al", 0.0152, 0.1728, 0.6795], ["O", 0.6593, 0.3577, 0.661], ["N", 0.5539, 0.5052, 0.9603], ["O", 0.292, 0.7584, 0.7519], ["Al", 0.8409, 0.8888, 0.9294], ["O", 0.3704, 0.8271, 0.9216], ["Si", 0.3964, 0.546, 0.8709], ["O", 0.3096, 0.3947, 0.7121], ["Si", 0.4256, 0.0368, 0.725], ["O", 0.2593, 0.5603, 0.8597], ["Al", 0.2336, 0.8823, 0.7609], ["O", 0.2228, 0.091, 0.8162], ["Si", 0.3837, 0.1964, 0.8983], ["Si", 0.9836, 0.6224, 0.9376], ["Al", 0.6692, 0.0202, 0.6827], ["Al", 0.8624, 0.2924, 0.7847], ["O", 0.5962, 0.8127, 0.7525], ["Al", 0.8088, 0.5324, 0.6724], ["Si", 0.5262, 0.201, 0.6726], ["O", 0.9158, 0.4605, 0.7603], ["O", 0.5437, 0.907, 0.8615], ["Si", 0.4865, 0.9046, 0.8292], ["N", 0.1621, 0.9045, 0.8608], ["O", 0.7848, 0.0387, 0.7117], ["O", 0.5137, 0.3365, 0.913], ["O", 0.9187, 0.0399, 0.8216], ["N", 0.7534, 0.99, 0.9121], ["N", 0.951, 0.4911, 0.6618], ["N", 0.0046, 0.9138, 0.9136], ["Si", 0.5491, 0.6654, 0.6841], ["O", 0.0154, 0.0298, 0.9604], ["O", 0.7509, 0.8201, 0.8624], ["Si", 0.3002, 0.0499, 0.8416], ["O", 0.5015, 0.9485, 0.7133], ["O", 0.1393, 0.7817, 0.6598], ["O", 0.6825, 0.7805, 0.8023], ["O", 0.934, 0.7091, 0.8738], ["N", 0.4234, 0.0297, 0.7624], ["O", 0.8682, 0.9681, 0.761], ["Si", 0.799, 0.6857, 0.7232], ["Si", 0.2646, 0.1643, 0.784], ["N", 0.6764, 0.4921, 0.8674], ["N", 0.4855, 0.6721, 0.9004], ["Si", 0.8595, 0.1629, 0.8981], ["O", 0.7388, 0.6988, 0.9145], ["O", 0.1785, 0.2723, 0.6593], ["N", 0.5466, 0.0678, 0.6613], ["N", 0.6923, 0.5054, 0.804], ["O", 0.6546, 0.3915, 0.7485], ["N", 0.9694, 0.4639, 0.9529], ["N", 0.0258, 0.2588, 0.9098], ["O", 0.9652, 0.3003, 0.8149], ["O", 0.9317, 0.7759, 0.8185], ["O", 0.4265, 0.6713, 0.7049], ["Si", 0.8023, 0.3739, 0.9354], ["Al", 0.1161, 0.6049, 0.7477], ["O", 0.906, 0.2177, 0.756], ["Si", 0.5323, 0.0802, 0.7923], ["N", 0.6735, 0.2439, 0.7914], ["Si", 0.8956, 0.0915, 0.7381], ["O", 0.0486, 0.345, 0.6953], ["O", 0.4385, 0.2653, 0.7859], ["Al", 0.2941, 0.4217, 0.7528], ["N", 0.4828, 0.5217, 0.6622], ["N", 0.8488, 0.1776, 0.6628], ["O", 0.8443, 0.1629, 0.863]]}, "structure_after_r2scan": {"lattice_angstrom": [[9.567, 5.524, 0.0], [-9.567, 5.524, 0.0], [0.0, 0.0, 45.282]], "sites_fractional": [["Ga", 0.9902, 0.4953, 0.6188], ["Ga", 0.1593, 0.8265, 0.62], ["Ga", 0.9937, 1.0, 0.6179], ["Ga", 0.1648, 0.3324, 0.6201], ["Ga", 0.3121, 0.6493, 0.6239], ["Ga", 0.3306, 0.1689, 0.6187], ["Ga", 0.4976, 0.5071, 0.621], ["Ga", 0.6565, 0.831, 0.6216], ["Ga", 0.4984, 0.0042, 0.6215], ["Ga", 0.6617, 0.3354, 0.6168], ["Ga", 0.8282, 0.6741, 0.617], ["Ga", 0.8281, 0.1672, 0.6206], ["N", 0.1573, 0.6617, 0.6045], ["N", 0.3279, 0.999, 0.6071], ["N", 0.1625, 0.1637, 0.6051], ["N", 0.3276, 0.4965, 0.6053], ["N", 0.4875, 0.8286, 0.6088], ["N", 0.4954, 0.3371, 0.6052], ["N", 0.6588, 0.6702, 0.6043], ["N", 0.8246, 0.9982, 0.6059], ["N", 0.6659, 0.1704, 0.6044], ["N", 0.8267, 0.5029, 0.6046], ["N", 0.9999, 0.838, 0.6047], ["N", 0.9977, 0.3315, 0.606], ["Ga", 0.1665, 0.666, 0.5624], ["Ga", 0.3328, 0.9995, 0.5631], ["Ga", 0.1663, 0.1665, 0.562], ["Ga", 0.3326, 0.5002, 0.5628], ["Ga", 0.4975, 0.8318, 0.5642], ["Ga", 0.4994, 0.3348, 0.5621], ["Ga", 0.6646, 0.6671, 0.562], ["Ga", 0.831, 0.9993, 0.5626], ["Ga", 0.667, 0.1668, 0.562], ["Ga", 0.833, 0.5005, 0.5617], ["Ga", 0.001, 0.8343, 0.5619], ["Ga", 0.0001, 0.3331, 0.5626], ["N", 0.0, 0.5, 0.5481], ["N", 0.1667, 0.8333, 0.5481], ["N", 0.0, 0.0, 0.5481], ["N", 0.1667, 0.3333, 0.5481], ["N", 0.3333, 0.6667, 0.5481], ["N", 0.3333, 0.1667, 0.5481], ["N", 0.5, 0.5, 0.5481], ["N", 0.6667, 0.8333, 0.5481], ["N", 0.5, 0.0, 0.5481], ["N", 0.6667, 0.3333, 0.5481], ["N", 0.8333, 0.6667, 0.5481], ["N", 0.8333, 0.1667, 0.5481], ["Ga", 0.0, 0.5, 0.5049], ["Ga", 0.1667, 0.8333, 0.5049], ["Ga", 0.0, 0.0, 0.5049], ["Ga", 0.1667, 0.3333, 0.5049], ["Ga", 0.3333, 0.6667, 0.5049], ["Ga", 0.3333, 0.1667, 0.5049], ["Ga", 0.5, 0.5, 0.5049], ["Ga", 0.6667, 0.8333, 0.5049], ["Ga", 0.5, 0.0, 0.5049], ["Ga", 0.6667, 0.3333, 0.5049], ["Ga", 0.8333, 0.6667, 0.5049], ["Ga", 0.8333, 0.1667, 0.5049], ["N", 0.1667, 0.6667, 0.4908], ["N", 0.3333, 1.0, 0.4908], ["N", 0.1667, 0.1667, 0.4908], ["N", 0.3333, 0.5, 0.4908], ["N", 0.5, 0.8333, 0.4908], ["N", 0.5, 0.3333, 0.4908], ["N", 0.6667, 0.6667, 0.4908], ["N", 0.8333, 1.0, 0.4908], ["N", 0.6667, 0.1667, 0.4908], ["N", 0.8333, 0.5, 0.4908], ["N", 0.0, 0.8333, 0.4908], ["N", 1.0, 0.3333, 0.4908], ["Ga", 0.1667, 0.6667, 0.4476], ["Ga", 0.3333, 1.0, 0.4476], ["Ga", 0.1667, 0.1667, 0.4476], ["Ga", 0.3333, 0.5, 0.4476], ["Ga", 0.5, 0.8333, 0.4476], ["Ga", 0.5, 0.3333, 0.4476], ["Ga", 0.6667, 0.6667, 0.4476], ["Ga", 0.8333, 1.0, 0.4476], ["Ga", 0.6667, 0.1667, 0.4476], ["Ga", 0.8333, 0.5, 0.4476], ["Ga", 0.0, 0.8333, 0.4476], ["Ga", 1.0, 0.3333, 0.4476], ["N", 0.0, 0.5, 0.4334], ["N", 0.1667, 0.8333, 0.4334], ["N", 0.0, 0.0, 0.4334], ["N", 0.1667, 0.3333, 0.4334], ["N", 0.3333, 0.6667, 0.4334], ["N", 0.3333, 0.1667, 0.4334], ["N", 0.5, 0.5, 0.4334], ["N", 0.6667, 0.8333, 0.4334], ["N", 0.5, 0.0, 0.4334], ["N", 0.6667, 0.3333, 0.4334], ["N", 0.8333, 0.6667, 0.4334], ["N", 0.8333, 0.1667, 0.4334], ["Ga", 0.0, 0.5, 0.3902], ["Ga", 0.1667, 0.8333, 0.3902], ["Ga", 0.0, 0.0, 0.3902], ["Ga", 0.1667, 0.3333, 0.3902], ["Ga", 0.3333, 0.6667, 0.3902], ["Ga", 0.3333, 0.1667, 0.3902], ["Ga", 0.5, 0.5, 0.3902], ["Ga", 0.6667, 0.8333, 0.3902], ["Ga", 0.5, 0.0, 0.3902], ["Ga", 0.6667, 0.3333, 0.3902], ["Ga", 0.8333, 0.6667, 0.3902], ["Ga", 0.8333, 0.1667, 0.3902], ["N", 0.1667, 0.6667, 0.3761], ["N", 0.3333, 1.0, 0.3761], ["N", 0.1667, 0.1667, 0.3761], ["N", 0.3333, 0.5, 0.3761], ["N", 0.5, 0.8333, 0.3761], ["N", 0.5, 0.3333, 0.3761], ["N", 0.6667, 0.6667, 0.3761], ["N", 0.8333, 1.0, 0.3761], ["N", 0.6667, 0.1667, 0.3761], ["N", 0.8333, 0.5, 0.3761], ["N", 0.0, 0.8333, 0.3761], ["N", 1.0, 0.3333, 0.3761], ["H", 0.3333, 1.0, 0.3535], ["H", 0.1667, 0.1667, 0.3535], ["H", 0.3333, 0.5, 0.3535], ["H", 0.5, 0.8333, 0.3535], ["H", 0.6667, 0.6667, 0.3535], ["H", 0.6667, 0.1667, 0.3535], ["H", 0.8333, 0.5, 0.3535], ["H", 0.0, 0.8333, 0.3535], ["H", 1.0, 0.3333, 0.3535], ["Ga", 0.9993, 0.4917, 0.9968], ["Ga", 0.1637, 0.8399, 0.9966], ["Ga", 0.0059, 0.0075, 0.0011], ["Ga", 0.1737, 0.3364, 0.0013], ["Ga", 0.3486, 0.6639, 0.9965], ["Ga", 0.3421, 0.1704, 0.002], ["Ga", 0.5091, 0.4999, 0.9998], ["Ga", 0.6787, 0.8319, 0.999], ["Ga", 0.5067, 0.0015, 0.0011], ["Ga", 0.6706, 0.3316, 0.0031], ["Ga", 0.8467, 0.6683, 1.0], ["Ga", 0.8378, 0.1662, 0.0028], ["N", 0.1736, 0.6686, 0.0076], ["N", 0.336, 0.9969, 0.0134], ["N", 0.1746, 0.1693, 0.0148], ["N", 0.3441, 0.5035, 0.0146], ["N", 0.5093, 0.8334, 0.0125], ["N", 0.508, 0.3354, 0.0163], ["N", 0.6783, 0.6676, 0.014], ["N", 0.8373, 0.9985, 0.0151], ["N", 0.6687, 0.1663, 0.0158], ["N", 0.8393, 0.4984, 0.014], ["N", 0.0062, 0.8401, 0.0146], ["N", 0.0039, 0.335, 0.0152], ["Ga", 0.168, 0.667, 0.0552], ["Ga", 0.3332, 0.999, 0.0569], ["Ga", 0.1675, 0.1672, 0.0576], ["Ga", 0.335, 0.5009, 0.0571], ["Ga", 0.5013, 0.8326, 0.0564], ["Ga", 0.5009, 0.3343, 0.0583], ["Ga", 0.6682, 0.6667, 0.057], ["Ga", 0.8333, 0.9989, 0.0577], ["Ga", 0.6665, 0.1665, 0.0583], ["Ga", 0.8345, 0.5001, 0.0573], ["Ga", 0.0011, 0.8345, 0.0574], ["Ga", 0.0006, 0.3343, 0.0576], ["N", 0.0, 0.5, 0.0715], ["N", 0.1667, 0.8333, 0.0715], ["N", 0.0, 0.0, 0.0715], ["N", 0.1667, 0.3333, 0.0715], ["N", 0.3333, 0.6667, 0.0715], ["N", 0.3333, 0.1667, 0.0715], ["N", 0.5, 0.5, 0.0715], ["N", 0.6667, 0.8333, 0.0715], ["N", 0.5, 0.0, 0.0715], ["N", 0.6667, 0.3333, 0.0715], ["N", 0.8333, 0.6667, 0.0715], ["N", 0.8333, 0.1667, 0.0715], ["Ga", 0.0, 0.5, 0.1147], ["Ga", 0.1667, 0.8333, 0.1147], ["Ga", 0.0, 0.0, 0.1147], ["Ga", 0.1667, 0.3333, 0.1147], ["Ga", 0.3333, 0.6667, 0.1147], ["Ga", 0.3333, 0.1667, 0.1147], ["Ga", 0.5, 0.5, 0.1147], ["Ga", 0.6667, 0.8333, 0.1147], ["Ga", 0.5, 0.0, 0.1147], ["Ga", 0.6667, 0.3333, 0.1147], ["Ga", 0.8333, 0.6667, 0.1147], ["Ga", 0.8333, 0.1667, 0.1147], ["N", 0.1667, 0.6667, 0.1288], ["N", 0.3333, 1.0, 0.1288], ["N", 0.1667, 0.1667, 0.1288], ["N", 0.3333, 0.5, 0.1288], ["N", 0.5, 0.8333, 0.1288], ["N", 0.5, 0.3333, 0.1288], ["N", 0.6667, 0.6667, 0.1288], ["N", 0.8333, 1.0, 0.1288], ["N", 0.6667, 0.1667, 0.1288], ["N", 0.8333, 0.5, 0.1288], ["N", 0.0, 0.8333, 0.1288], ["N", 1.0, 0.3333, 0.1288], ["Ga", 0.1667, 0.6667, 0.1721], ["Ga", 0.3333, 1.0, 0.1721], ["Ga", 0.1667, 0.1667, 0.1721], ["Ga", 0.3333, 0.5, 0.1721], ["Ga", 0.5, 0.8333, 0.1721], ["Ga", 0.5, 0.3333, 0.1721], ["Ga", 0.6667, 0.6667, 0.1721], ["Ga", 0.8333, 1.0, 0.1721], ["Ga", 0.6667, 0.1667, 0.1721], ["Ga", 0.8333, 0.5, 0.1721], ["Ga", 0.0, 0.8333, 0.1721], ["Ga", 1.0, 0.3333, 0.1721], ["N", 0.0, 0.5, 0.1862], ["N", 0.1667, 0.8333, 0.1862], ["N", 0.0, 0.0, 0.1862], ["N", 0.1667, 0.3333, 0.1862], ["N", 0.3333, 0.6667, 0.1862], ["N", 0.3333, 0.1667, 0.1862], ["N", 0.5, 0.5, 0.1862], ["N", 0.6667, 0.8333, 0.1862], ["N", 0.5, 0.0, 0.1862], ["N", 0.6667, 0.3333, 0.1862], ["N", 0.8333, 0.6667, 0.1862], ["N", 0.8333, 0.1667, 0.1862], ["Ga", 0.0, 0.5, 0.2294], ["Ga", 0.1667, 0.8333, 0.2294], ["Ga", 0.0, 0.0, 0.2294], ["Ga", 0.1667, 0.3333, 0.2294], ["Ga", 0.3333, 0.6667, 0.2294], ["Ga", 0.3333, 0.1667, 0.2294], ["Ga", 0.5, 0.5, 0.2294], ["Ga", 0.6667, 0.8333, 0.2294], ["Ga", 0.5, 0.0, 0.2294], ["Ga", 0.6667, 0.3333, 0.2294], ["Ga", 0.8333, 0.6667, 0.2294], ["Ga", 0.8333, 0.1667, 0.2294], ["N", 0.1667, 0.6667, 0.2436], ["N", 0.3333, 1.0, 0.2436], ["N", 0.1667, 0.1667, 0.2436], ["N", 0.3333, 0.5, 0.2436], ["N", 0.5, 0.8333, 0.2436], ["N", 0.5, 0.3333, 0.2436], ["N", 0.6667, 0.6667, 0.2436], ["N", 0.8333, 1.0, 0.2436], ["N", 0.6667, 0.1667, 0.2436], ["N", 0.8333, 0.5, 0.2436], ["N", 0.0, 0.8333, 0.2436], ["N", 1.0, 0.3333, 0.2436], ["H", 0.3333, 1.0, 0.2661], ["H", 0.1667, 0.1667, 0.2661], ["H", 0.3333, 0.5, 0.2661], ["H", 0.5, 0.8333, 0.2661], ["H", 0.6667, 0.6667, 0.2661], ["H", 0.6667, 0.1667, 0.2661], ["H", 0.8333, 0.5, 0.2661], ["H", 0.0, 0.8333, 0.2661], ["H", 1.0, 0.3333, 0.2661], ["Al", 0.6216, 0.8399, 0.8818], ["Si", 0.8334, 0.834, 0.6731], ["O", 0.3894, 0.0538, 0.9068], ["O", 0.0477, 0.7164, 0.7671], ["O", 0.7901, 0.3119, 0.7082], ["Si", 0.1178, 0.0199, 0.9365], ["Si", 0.5966, 0.3446, 0.7832], ["Al", 0.0826, 0.387, 0.9373], ["O", 0.1542, 0.0063, 0.7635], ["Al", 0.438, 0.786, 0.734], ["Al", 0.8656, 0.6466, 0.7857], ["N", 0.0742, 0.6356, 0.8299], ["Si", 0.605, 0.5031, 0.8363], ["Al", 0.2156, 0.5032, 0.7024], ["N", 0.7804, 0.7024, 0.7592], ["O", 0.4167, 0.5345, 0.774], ["N", 0.8235, 0.5082, 0.9166], ["O", 0.1134, 0.6116, 0.7076], ["O", 0.028, 0.1065, 0.7178], ["Si", 0.219, 0.6341, 0.8346], ["N", 0.3666, 0.7225, 0.8156], ["O", 0.3786, 0.2112, 0.6612], ["Si", 0.0571, 0.8245, 0.8926], ["Si", 0.8987, 0.3306, 0.6812], ["Al", 0.8105, 0.8551, 0.8284], ["O", 0.6485, 0.6605, 0.708], ["O", 0.1963, 0.2535, 0.7712], ["N", 0.6649, 0.8312, 0.6668], ["Al", 0.6764, 0.0533, 0.9411], ["N", 0.8287, 0.5615, 0.7122], ["Si", 0.5149, 0.34, 0.948], ["Si", 0.1485, 0.2463, 0.8904], ["N", 0.4743, 0.5419, 0.8392], ["Si", 0.0221, 0.7424, 0.8413], ["Si", 0.7131, 0.8083, 0.7671], ["N", 0.2256, 0.5777, 0.6609], ["O", 0.9524, 0.6915, 0.9651], ["O", 0.2054, 0.9468, 0.9549], ["O", 0.4883, 0.1826, 0.7079], ["Al", 0.5713, 0.6431, 0.9378], ["O", 0.1722, 0.3525, 0.9629], ["Si", 0.114, 0.6319, 0.672], ["N", 0.2124, 0.1554, 0.9118], ["O", 0.3909, 0.2022, 0.9631], ["N", 0.82, 0.6896, 0.6578], ["N", 0.3975, 0.999, 0.8232], ["Al", 0.3611, 0.9584, 0.9375], ["Al", 0.0848, 0.9815, 0.7262], ["O", 0.7511, 0.2187, 0.9154], ["O", 0.091, 0.211, 0.8563], ["Si", 0.7875, 0.4203, 0.7327], ["O", 0.6608, 0.3225, 0.9586], ["Al", 0.3389, 0.3484, 0.677], ["O", 0.5838, 0.9705, 0.8018], ["Si", 0.9492, 0.174, 0.8368], ["O", 0.5174, 0.0123, 0.9592], ["Al", 0.4707, 0.6354, 0.8047], ["O", 0.9094, 0.8395, 0.7078], ["O", 0.8121, 0.1518, 0.964], ["Si", 0.3496, 0.6686, 0.9244], ["O", 0.3032, 0.3871, 0.8876], ["O", 0.1964, 0.5429, 0.9204], ["O", 0.3633, 0.1771, 0.8621], ["O", 0.1763, 0.4863, 0.7434], ["O", 0.2346, 0.9541, 0.7182], ["Si", 0.7625, 0.5844, 0.892], ["O", 0.4175, 0.6615, 0.9571], ["O", 0.0893, 0.7248, 0.9148], ["O", 0.9582, 0.9904, 0.6609], ["O", 0.7003, 0.8071, 0.9581], ["Al", 0.0059, 0.1682, 0.6798], ["O", 0.6514, 0.3537, 0.6607], ["N", 0.544, 0.4939, 0.9596], ["O", 0.279, 0.7529, 0.7511], ["Al", 0.8295, 0.877, 0.9284], ["O", 0.3579, 0.8146, 0.9234], ["Si", 0.3832, 0.536, 0.8708], ["O", 0.2988, 0.3887, 0.7122], ["Si", 0.4118, 0.031, 0.7245], ["O", 0.2457, 0.551, 0.8603], ["Al", 0.2204, 0.8749, 0.7611], ["O", 0.2083, 0.0817, 0.816], ["Si", 0.3704, 0.1829, 0.8979], ["Si", 0.9708, 0.6112, 0.9371], ["Al", 0.6571, 0.0144, 0.6828], ["Al", 0.8474, 0.2832, 0.7847], ["O", 0.5824, 0.8054, 0.7522], ["Al", 0.8004, 0.5279, 0.6727], ["Si", 0.5174, 0.1967, 0.6725], ["O", 0.9016, 0.4524, 0.7605], ["O", 0.5271, 0.8926, 0.8606], ["Si", 0.4691, 0.8918, 0.8283], ["N", 0.1477, 0.8914, 0.86], ["O", 0.7715, 0.0314, 0.7116], ["O", 0.504, 0.3201, 0.9127], ["O", 0.9056, 0.0286, 0.8211], ["N", 0.7412, 0.9792, 0.9115], ["N", 0.9422, 0.4864, 0.6616], ["N", 0.9945, 0.9032, 0.9133], ["Si", 0.539, 0.6613, 0.6839], ["O", 0.0053, 0.0193, 0.9603], ["O", 0.7383, 0.8109, 0.8624], ["Si", 0.2849, 0.0379, 0.8411], ["O", 0.4889, 0.9432, 0.7128], ["O", 0.1332, 0.7771, 0.6595], ["O", 0.6672, 0.7705, 0.8024], ["O", 0.9205, 0.6969, 0.8736], ["N", 0.4099, 0.0231, 0.7618], ["O", 0.853, 0.9593, 0.7609], ["Si", 0.7885, 0.6801, 0.7235], ["Si", 0.2509, 0.1558, 0.7839], ["N", 0.6619, 0.4804, 0.867], ["N", 0.4738, 0.6619, 0.9005], ["Si", 0.8478, 0.1515, 0.8974], ["O", 0.7282, 0.6863, 0.9142], ["O", 0.1693, 0.2672, 0.6594], ["N", 0.5384, 0.0642, 0.661], ["N", 0.6785, 0.4956, 0.8038], ["O", 0.6407, 0.3817, 0.7483], ["N", 0.9596, 0.4544, 0.9528], ["N", 0.0138, 0.2491, 0.909], ["O", 0.9526, 0.2898, 0.8146], ["O", 0.9162, 0.7636, 0.8185], ["O", 0.4163, 0.6664, 0.7046], ["Si", 0.7929, 0.3628, 0.9351], ["Al", 0.1042, 0.5988, 0.7477], ["O", 0.8901, 0.2094, 0.7558], ["Si", 0.5172, 0.0699, 0.7919], ["N", 0.6586, 0.2336, 0.7912], ["Si", 0.8813, 0.0833, 0.7381], ["O", 0.0387, 0.3401, 0.6954], ["O", 0.4244, 0.2571, 0.7859], ["Al", 0.2811, 0.4137, 0.7529], ["N", 0.474, 0.5171, 0.6622], ["N", 0.8412, 0.1735, 0.6627], ["O", 0.831, 0.1507, 0.8624]]}, "definitions": "The barrier for holes is the channel's valence edge less the insulator's, and that for electrons is the insulator's conduction edge less the channel's. By our own rule, the glass's valence edge passes over one filled level for every 20 anions, which in oxides usually puts it 0.2 to 0.7 eV under the highest, and with nitrogen can put it further. Its conduction edge passes over up to as many empty levels that are spread over fewer than ten atoms.", "run_times": ["r²SCAN and HSE06 on the channel's crystal (4 atoms): 11 s on 16 vCPUs (Intel Xeon).", "melt, quench and vibrations of the glass with PET-MAD, 6 runs (123 atoms): 1,863 to 3,898 s each on 4 vCPUs (AMD EPYC).", "r²SCAN relaxation of the glass in the DFT code, 6 runs (123 atoms): 107 to 436 s each on 16 vCPUs (AMD EPYC, Intel Xeon).", "levels of the glass in the DFT code, once with HSE06 and twice with dielectric-dependent PBE0, 6 runs (123 atoms): 166 to 406 s each on 16 vCPUs (AMD EPYC, Intel Xeon).", "melt and quench of the insulator on the channel with PET-MAD, 10 runs (304 atoms): 1,419 to 1,683 s each on 16 vCPUs (AMD EPYC).", "r²SCAN relaxation of the stack in the DFT code, 10 runs (394 atoms): 332 to 1,007 s each on 16 vCPUs (Intel Xeon)."]}